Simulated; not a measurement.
{"formula": "SrAgAl6", "space_group": "P4/mmm", "property": "surface energy and work function", "of": {"face": "(0 0 1)", "terminations": ["Sr, with Al at 1.29 Å beneath it as cut", "Al, with 2 Al at 1.49 Å beneath it as cut"]}, "method": {"name": "r²SCAN on a slab", "program": "dft", "known_error": "In our r²SCAN tests, work functions were 0.2 eV too low on average and up to 0.7 (37 faces of 16 crystals), and five elements' mean surface energies within 21% of measurement; compounds' are untested."}, "notes": ["The surface stress is rough: in our test on one face of a metal, it went from 0.8 to 1.9 N/m with the mesh and the thickness.", "The cut breaks 40.9 Sr–Al (3.38 to 3.56 Å) and 5.1 Al–Al (2.59 Å) bonds per nm², for the two new faces together.", "The slab's two sides differ, so its energy and stress are their means, and any pair of numbers is in the order of the terminations.", "The slab is bare and stoichiometric. A learned potential (PET-OMat) chose its cut and starting positions, from which r²SCAN relaxed it, with its middle held. A reconstruction may have been missed, and no other thickness was tried."], "structure": {"cell": {"a": 4.421, "c": 8.461}, "sites": [["Sr", "1a", 0, 0, 0], ["Ag", "1b", 0, 0, 0.5], ["Al", "2h", 0.5, 0.5, 0.153], ["Al", "4i", 0, 0.5, 0.3294]], "relaxed_in": "r²SCAN", "starting_structure": "a calculated one from the Alexandria database", "slab": {"atoms": 16, "thickness_A": 16.9, "surface_cell": {"a": 4.42, "b": 4.42, "gamma": 90.0}}}, "values": {"mean_surface_energy_J_per_m2": 1.13, "work_function_eV": [2.24, 4.29], "mean_tensile_surface_stress_averaged_over_directions_N_per_m": 1.2, "outer_atoms_move_out_from_slab_middle_A": [{"Sr": -0.3}, {"Al": 0.03}]}, "ground_state": {"method": "r²SCAN", "program": "dft", "energy_above_hull_meV_per_atom": 23, "magnetic_order": "none"}, "notes_on_the_results": {"notes": ["Another cut of this face gives 1.05 J/m²."]}, "run_times": {"this_property": ["The learned potential PET-OMat, first guess at the structure, which DFT may not use (8 atoms): 7 s on 4 vCPUs (AMD EPYC).", "The learned potential PET-OMat, screening and relaxations of candidate slabs, 3 runs (at most 112 atoms): from 26 s (1 face) to 6.0 min (12 faces) on 16 vCPUs, summing to 7.0 min.", "r²SCAN relaxation in a fixed cell, 4 runs (cell with vacuum): from 19 s (16 atoms, 81 k-points, 4 steps) to 50 s (32 atoms, 45 k-points, 4 steps) on 16 vCPUs (Intel Xeon), summing to 2.2 min.", "r²SCAN single point, 5 runs: from 15 s (16 atoms, 728 k-points) to 52 s (32 atoms, 91 k-points, cell with vacuum) on 16 vCPUs (Intel Xeon), summing to 2.6 min.", "r²SCAN single point, 3 runs (8 atoms): from 14 s (1,352 k-points) to 31 s (1,430 k-points) on 4 vCPUs (Intel Xeon), summing to 65 s.", "Together these used 3.2 vCPU-hours.", "These runs were for 4 cuts of its faces together."]}}